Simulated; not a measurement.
{"formula": "BaNbRhAs2", "space_group": "I-4m2", "property": "Bader charges", "method": {"name": "r²SCAN, with Bader's analysis of the density", "program": "our DFT code", "known_error": "In our tests on over 100 crystals, our DFT code's and VASP's mean charges of an element differed by 0.01 e in the median, and by about 0.3 e at most, in perchlorates, where our DFT code's match a calculation with all the electrons."}, "notes": ["A Bader charge is not an oxidation state: in a salt it's usually smaller, and in an alloy it also counts how the atoms share the space.", "Our own script averages the atoms' charges, and gives any maximum of the density on a bond between two like atoms of a non-metal or metalloid to those atoms.", "Electrons between the atoms, as in an electride, count as an atom's unless the density has a maximum there."], "values": {"mean_charges_e": {"Ba": 1.34, "Nb": 1.28, "Rh": -0.57, "As": -1.03}, "mean_basin_volumes_Å3": {"Ba": 26.8, "Nb": 15.4, "Rh": 20.7, "As": 25.7}}, "structure": {"cell": {"a": 4.099, "c": 13.585}, "sites": [["Ba", "2a", 0, 0, 0], ["Nb", "2c", 0, 0.5, 0.25], ["Rh", "2d", 0, 0.5, 0.75], ["As", "4e", 0, 0, 0.3618]], "relaxed_in": "r²SCAN", "starting_structure": "a calculated one from the Alexandria database"}, "ground_state": {"method": "r²SCAN", "program": "our DFT code", "energy_above_hull_meV_per_atom": 25, "magnetic_order": "none"}, "run_times": {"this_property": ["Our DFT code, r²SCAN single point with Bader charges (5 atoms, 800 k-points): 22 s on 4 vCPUs (AMD EPYC)."]}}